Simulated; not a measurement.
{"film": "amorphous In–Ga–Zn oxide (In:Ga:Zn = 2:2:1)", "defect": "none", "method": "Plane-wave PAW DFT in VASP 6.6.1, with the potentials In_d, Ga_d_GW, Zn, O and H, at 450 eV, in a periodic amorphous cell of about 72 metal atoms, made self-consistent at the one k-point (¼, ¼, ¼). Each run begins with a rough one in PBEsol, which in a charged cell gives a BRMIX warning, as it starts from neutral atoms. Every run is a single point at a structure that r²SCAN relaxed in our DFT code, in a cell that a learned potential had quenched. r²SCAN and LAK are meta-GGAs, and HSE06 is a screened hybrid. A quadrupole coupling, as NMR sees it, is C_Q = eQV_zz/h, where V_zz is the largest principal value in size of the electric field gradient at the nucleus, with the atoms at rest and no spin. η is that tensor's asymmetry, from 0 to 1, and near 1 the sign of C_Q means little. Q is 2.85783 for ²H, −25.58 for ¹⁷O, 772 for ¹¹⁵In, 107 for ⁷¹Ga and 122 for ⁶⁷Zn, in mb (Pyykkö, Mol. Phys. 116, 1328, 2018), the last good to 8%. The cores are frozen, so their polarisation is left out. Semicore r²SCAN frees the s and p shells under the metals' d shells, with their _sv_GW potentials at 520 eV. In, Ga and Zn count as bonded to O within 2.65, 2.35 and 2.5 Å, and to H within 2.45, 2.2 and 2.25, and H to O within 1.3.", "film's_making": "The film is modelled by 8 cubic, periodic and stoichiometric cells of 168 atoms, with no surface and no hydrogen of their own. A learned potential cooled each from a melt, at 10 K/ps from 1,900 to 700 K, at no pressure. r²SCAN relaxed the cells to zero pressure, though a cube keeps a shear stress of about 1 GPa, and aged them: it put a vacancy (neutral, and +2) or a proton at each O, or a hydride beside each metal atom, relaxed, undid that and relaxed again, and kept any form that was over 0.04 eV lower with no O–O or metal–metal bond. A wider search can still find lower ones. A sputtered or ALD film isn't made so, and its structure may differ.", "known_errors": "Against PySCF's r²SCAN with all electrons in 11 small molecules, the gradients at In, Ga and Zn were on average 10 to 12% too small with the usual potentials, and 2 to 4% with semicore ones, which free the next s and p shells. With either they were about 4% too small at O, and 3% too large at H. In four cells of amorphous InGaZnO₄, semicore potentials raised In's by 10%, Ga's by 9% and Zn's by 4%. No value here is corrected for that. In five defects' cells with the usual potentials, a cutoff of 600 eV or four k-points moved an element's in r²SCAN by under 1% on average. No larger cell was tried, and no second code has repeated a film.", "lab_check": "Against seven measured couplings of Zn, Ga and O in crystalline oxides and hydroxides, r²SCAN's median miss was 20%, which misses our bar of 15%, LAK's 20% and HSE06's 18%. r²SCAN's were 20 to 26% too small at three Ga, 43% at the one Zn, and up to 17% too large at three O. With semicore potentials, which we tried afterwards, its median miss was 18%. We found none at In or H, or in a film.", "series": "Quadrupole couplings: perfect cells of amorphous In–Ga–Zn oxide (In:Ga:Zn = 2:2:1)", "cell": {"name": "cell 5", "atoms": "In28 Ga28 Zn14 O98", "side_Å": 12.82, "film's_density_g/cm³": 5.88}, "¹¹⁵In": {"columns": "the atom (and its neighbours), its shortest and longest bonds in Å, C_Q in MHz in r²SCAN, LAK, HSE06 and semicore r²SCAN, and η in r²SCAN", "rows": ["0 (5 O) 2.05 2.31 -333 -329 -354 -360 0.21", "1 (6 O) 2.07 2.53 -111 -111 -118 -120 0.85", "2 (5 O) 2.04 2.30 -147 -145 -154 -147 0.84", "3 (6 O) 2.16 2.34 137 134 145 158 0.74", "4 (5 O) 2.07 2.31 88 87 93 97 0.54", "5 (5 O) 2.04 2.42 -341 -338 -361 -363 0.54", "6 (6 O) 2.16 2.30 -133 -131 -140 -153 0.64", "7 (6 O) 2.07 2.31 -200 -198 -209 -209 0.73", "8 (6 O) 2.13 2.24 136 136 142 149 0.54", "9 (5 O) 2.06 2.20 164 162 173 201 0.68", "10 (6 O) 2.03 2.42 -362 -360 -381 -376 0.81", "11 (5 O) 2.09 2.23 171 170 180 194 0.96", "12 (6 O) 2.11 2.27 -131 -129 -139 -139 0.29", "13 (5 O) 2.03 2.19 -225 -223 -238 -246 0.57", "14 (5 O) 2.06 2.20 -187 -184 -198 -193 0.85", "15 (5 O) 2.02 2.46 -214 -212 -225 -220 0.91", "16 (5 O) 2.09 2.23 285 281 302 308 0.39", "17 (5 O) 2.06 2.15 163 161 170 187 0.58", "18 (6 O) 2.12 2.48 -191 -189 -201 -195 0.45", "19 (5 O) 2.08 2.58 -194 -192 -207 -213 0.32", "20 (6 O) 2.10 2.36 109 110 113 129 0.45", "21 (5 O) 2.03 2.29 -267 -265 -284 -294 0.88", "22 (5 O) 2.05 2.30 -167 -166 -176 -187 0.88", "23 (5 O) 2.04 2.43 231 229 246 265 0.97", "24 (5 O) 2.10 2.23 -189 -186 -202 -222 0.91", "25 (6 O) 2.09 2.32 138 136 145 137 0.91", "26 (6 O) 2.09 2.27 157 154 166 186 0.51", "27 (6 O) 2.08 2.26 162 160 171 182 0.57"], "mean_size_of_C_Q_MHz": {"all": {"r²SCAN": 191, "LAK": 189, "HSE06": 201, "semicore r²SCAN": 208}, "the 16 with 5 O": {"r²SCAN": 210, "LAK": 208, "HSE06": 223, "semicore r²SCAN": 231}, "the 12 with 6 O": {"r²SCAN": 164, "LAK": 162, "HSE06": 172, "semicore r²SCAN": 178}}}, "⁷¹Ga": {"columns": "the atom (and its neighbours), its shortest and longest bonds in Å, C_Q in MHz in r²SCAN, LAK, HSE06 and semicore r²SCAN, and η in r²SCAN", "rows": ["28 (4 O) 1.82 2.00 25.2 25.4 26.0 27.0 0.61", "29 (5 O) 1.88 2.02 -10.8 -10.8 -11.1 -11.7 0.60", "30 (4 O) 1.82 1.96 14.8 14.9 15.6 16.3 0.42", "31 (4 O) 1.81 1.90 21.8 22.0 22.4 23.6 0.90", "32 (6 O) 1.88 2.16 -24.7 -25.1 -25.5 -26.1 0.78", "33 (4 O) 1.82 1.92 -19.5 -19.4 -20.3 -21.6 0.89", "34 (4 O) 1.80 1.90 27.7 27.6 28.5 29.7 0.08", "35 (4 O) 1.81 1.89 7.0 6.9 7.5 7.2 0.52", "36 (4 O) 1.78 1.88 25.1 25.2 26.1 27.3 0.28", "37 (5 O) 1.86 2.06 -12.4 -12.4 -12.9 -13.7 0.63", "38 (5 O) 1.86 2.13 -10.4 -10.5 -10.9 -10.8 0.15", "39 (5 O) 1.87 2.08 -25.8 -25.9 -27.1 -28.2 0.18", "40 (5 O) 1.84 2.11 27.4 27.5 28.2 29.7 0.98", "41 (5 O) 1.86 2.06 3.3 3.2 3.2 3.3 0.42", "42 (6 O) 1.87 2.05 -17.6 -17.7 -18.3 -19.0 0.22", "43 (5 O) 1.86 2.06 -12.7 -12.7 -13.1 -13.7 0.99", "44 (5 O) 1.82 2.02 -9.0 -9.2 -9.5 -9.5 0.38", "45 (5 O) 1.84 2.13 8.1 8.3 8.5 8.7 0.62", "46 (5 O) 1.85 2.22 -11.9 -12.0 -12.4 -12.4 0.81", "47 (4 O) 1.82 1.89 15.2 15.3 15.8 16.5 0.53", "48 (5 O) 1.88 1.99 -16.8 -16.8 -17.3 -18.0 0.93", "49 (4 O) 1.84 1.87 -10.2 -10.1 -10.5 -11.0 0.67", "50 (4 O) 1.84 1.86 -7.0 -6.9 -7.2 -8.1 0.38", "51 (4 O) 1.84 1.87 9.6 9.6 10.0 10.8 0.64", "52 (5 O) 1.86 2.13 12.2 12.3 12.6 12.5 0.88", "53 (4 O) 1.83 1.88 19.4 19.3 19.9 21.4 0.38", "54 (4 O) 1.81 1.88 -16.4 -16.4 -16.9 -18.0 0.71", "55 (4 O) 1.79 1.88 -17.7 -17.8 -18.4 -19.4 0.90"], "mean_size_of_C_Q_MHz": {"all": {"r²SCAN": 15.7, "LAK": 15.8, "HSE06": 16.3, "semicore r²SCAN": 17.0}, "the 14 with 4 O": {"r²SCAN": 16.9, "LAK": 16.9, "HSE06": 17.5, "semicore r²SCAN": 18.4}, "the 12 with 5 O": {"r²SCAN": 13.4, "LAK": 13.5, "HSE06": 13.9, "semicore r²SCAN": 14.3}}}, "⁶⁷Zn": {"columns": "the atom (and its neighbours), its shortest and longest bonds in Å, C_Q in MHz in r²SCAN, LAK, HSE06 and semicore r²SCAN, and η in r²SCAN", "rows": ["56 (4 O) 1.90 2.18 -20.1 -20.5 -20.6 -21.2 0.47", "57 (4 O) 1.89 2.06 -22.6 -23.0 -23.7 -24.2 0.94", "58 (4 O) 1.97 2.04 -11.2 -11.4 -11.4 -12.2 0.52", "59 (4 O) 1.91 2.06 14.9 15.2 15.2 16.9 0.46", "60 (4 O) 1.95 2.01 18.9 19.4 19.2 20.0 0.68", "61 (4 O) 1.93 2.05 -11.4 -11.6 -11.7 -12.3 0.64", "62 (4 O) 1.90 2.02 -13.8 -14.0 -14.4 -14.2 0.52", "63 (5 O) 1.97 2.24 -12.8 -13.0 -13.2 -14.1 0.57", "64 (4 O) 1.91 2.13 -20.4 -20.8 -21.1 -21.8 0.85", "65 (5 O) 1.99 2.14 -11.7 -12.1 -12.0 -12.1 0.54", "66 (4 O) 1.95 1.98 11.4 11.6 11.7 11.6 0.66", "67 (4 O) 1.99 2.10 -14.6 -15.0 -15.2 -15.8 0.58", "68 (4 O) 1.90 2.13 -34.1 -34.2 -36.2 -35.7 0.64", "69 (4 O) 1.89 2.15 20.3 20.6 20.8 21.1 0.91"], "mean_size_of_C_Q_MHz": {"all": {"r²SCAN": 17.0, "LAK": 17.3, "HSE06": 17.6, "semicore r²SCAN": 18.1}, "the 12 with 4 O": {"r²SCAN": 17.8, "LAK": 18.1, "HSE06": 18.5, "semicore r²SCAN": 18.9}}}, "¹⁷O": {"columns": "the atom (and its neighbours), its shortest and longest bonds in Å, C_Q in MHz in r²SCAN, LAK, HSE06 and semicore r²SCAN, and η in r²SCAN", "rows": ["70 (InGaZn) 1.84 2.09 4.70 4.36 4.94 4.70 0.44", "71 (In3) 2.08 2.14 6.14 5.67 6.45 6.14 0.77", "72 (In2Ga) 1.88 2.06 5.65 5.33 5.88 5.65 0.12", "73 (In2GaZn) 1.83 2.42 2.88 2.67 3.04 2.90 0.27", "74 (In2Ga) 1.86 2.13 4.04 3.65 4.31 4.05 0.83", "75 (In2GaZn) 1.88 2.23 2.21 2.12 2.29 2.21 0.39", "76 (In2Ga2) 1.95 2.42 -2.05 -1.90 -2.13 -2.05 0.46", "77 (In3) 2.04 2.13 4.89 4.53 5.16 4.89 0.81", "78 (In2Zn) 1.97 2.15 5.69 5.27 5.92 5.69 0.42", "79 (In2GaZn) 1.90 2.19 1.78 1.74 1.84 1.78 0.74", "80 (Ga2Zn) 1.83 1.90 5.81 5.45 6.02 5.83 0.24", "81 (GaZn2) 1.84 1.95 -3.48 -3.31 -3.64 -3.50 0.95", "82 (In3Ga) 1.88 2.48 -3.65 -3.48 -3.80 -3.66 0.65", "83 (In2Ga) 1.79 2.21 4.03 3.81 4.19 4.04 0.71", "84 (InGa2) 1.80 2.19 5.11 4.81 5.29 5.12 0.64", "85 (InGa2) 1.85 2.27 5.35 5.07 5.55 5.37 0.20", "86 (InGaZn) 1.82 2.09 5.09 4.60 5.36 5.10 0.29", "87 (InGaZn) 1.82 2.08 4.95 4.60 5.18 4.95 0.64", "88 (In2GaZn) 1.92 2.29 -2.42 -2.34 -2.50 -2.42 0.86", "89 (InGaZn) 1.81 2.04 6.31 5.90 6.51 6.31 0.37", "90 (In2GaZn) 1.89 2.30 2.35 2.27 2.40 2.34 0.91", "91 (InGaZn) 1.89 2.05 4.67 4.29 4.94 4.68 0.40", "92 (Ga2Zn) 1.85 2.13 5.40 5.10 5.54 5.41 0.75", "93 (In2Ga2) 1.99 2.31 1.94 1.79 2.06 1.94 0.39", "94 (In2GaZn) 1.96 2.19 4.61 4.42 4.75 4.61 0.75", "95 (InGa2) 1.82 2.14 -4.70 -4.46 -4.86 -4.72 0.97", "96 (In2GaZn) 1.96 2.30 1.47 1.44 1.48 1.46 0.77", "97 (In2Ga) 1.83 2.14 5.25 4.79 5.54 5.25 0.93", "98 (InGa2) 1.81 2.09 3.72 3.39 3.92 3.74 0.81", "99 (In2Ga) 1.87 2.16 4.71 4.27 5.02 4.72 0.29", "100 (In4) 2.10 2.18 3.46 3.31 3.61 3.45 0.70", "101 (Ga2Zn) 1.84 2.02 5.61 5.25 5.81 5.62 0.37", "102 (Ga2Zn) 1.78 1.98 -4.21 -3.99 -4.39 -4.24 0.84", "103 (In4) 2.13 2.23 2.58 2.54 2.62 2.56 0.86", "104 (GaZn2) 1.86 1.97 2.89 2.67 3.01 2.89 0.72", "105 (In3Ga) 2.06 2.31 1.60 1.53 1.69 1.60 0.59", "106 (InGaZn2) 1.88 2.18 2.56 2.45 2.68 2.57 0.39", "107 (Ga3) 1.84 1.99 5.38 4.99 5.62 5.40 0.53", "108 (In2Ga2) 1.87 2.30 -1.77 -1.70 -1.82 -1.78 0.75", "109 (InGa2) 1.85 2.11 6.09 5.68 6.34 6.09 0.17", "110 (In2GaZn) 1.86 2.26 -4.66 -4.48 -4.83 -4.65 0.32", "111 (In2Zn) 1.91 2.07 4.07 3.72 4.28 4.08 0.94", "112 (In3Zn) 2.06 2.19 -2.66 -2.55 -2.79 -2.64 0.92", "113 (In3Ga) 2.02 2.20 -2.50 -2.30 -2.68 -2.51 0.75", "114 (In2GaZn) 1.92 2.19 1.86 -1.87 1.97 1.86 0.99", "115 (InGa3) 1.85 2.36 2.94 2.82 2.98 2.94 0.70", "116 (InGa2) 1.85 2.11 4.45 4.23 4.62 4.46 0.56", "117 (InGa2) 1.84 2.19 5.38 4.98 5.65 5.40 0.08", "118 (Ga2Zn) 1.82 1.95 5.57 5.24 5.73 5.58 0.46", "119 (In3Zn) 2.13 2.25 2.81 2.64 3.00 2.80 0.81", "120 (In3Zn) 1.99 2.25 2.60 2.49 2.61 2.57 0.87", "121 (InGa2) 1.85 2.15 5.47 5.13 5.65 5.47 0.24", "122 (Ga3) 1.85 2.02 4.13 3.89 4.28 4.13 0.49", "123 (InGa2Zn) 1.89 2.21 -1.34 1.29 -1.41 -1.36 0.96", "124 (In2Ga) 1.87 2.53 3.41 3.11 3.65 3.42 0.73", "125 (InGa2) 1.82 2.15 5.30 5.04 5.46 5.31 0.39", "126 (Ga3) 1.86 1.96 -2.82 -2.68 -2.92 -2.84 0.27", "127 (In2Ga2) 1.82 2.26 -2.93 -2.82 -3.03 -2.95 0.16", "128 (In2Ga) 1.97 2.21 1.36 1.36 1.38 1.36 0.60", "129 (In3Zn) 1.98 2.27 1.18 1.06 1.22 1.17 0.31", "130 (InGaZn) 1.83 2.13 3.91 3.68 4.07 3.91 0.44", "131 (In3Ga) 2.09 2.29 -2.13 -1.99 -2.23 -2.12 0.46", "132 (InGaZn2) 1.88 2.24 4.12 3.98 4.21 4.12 0.54", "133 (InGa2) 1.86 2.11 4.33 4.09 4.49 4.34 0.45", "134 (InGaZn) 1.86 2.15 5.97 5.64 6.19 5.98 0.71", "135 (In2Zn2) 1.97 2.19 -3.02 -2.93 -3.10 -3.01 0.71", "136 (InGa2) 1.80 2.15 5.20 4.74 5.46 5.20 0.21", "137 (In2Zn2) 2.04 2.15 4.06 3.79 4.21 4.04 0.26", "138 (InGaZn) 1.84 2.14 3.97 3.69 4.16 3.96 0.43", "139 (InGa2Zn) 1.87 2.22 -2.07 -1.93 -2.24 -2.08 0.40", "140 (InGa3) 1.95 2.06 2.25 2.14 2.33 2.23 0.45", "141 (In2GaZn) 2.00 2.17 1.54 1.46 1.60 1.52 0.84", "142 (In2Ga) 1.89 2.12 4.80 4.42 5.08 4.80 0.45", "143 (InGa2) 1.89 2.07 3.50 3.31 3.61 3.51 0.60", "144 (In2GaZn) 1.88 2.36 -2.21 -2.18 -2.21 -2.22 0.95", "145 (In2Ga) 1.84 2.19 -3.31 -3.16 -3.40 -3.32 0.66", "146 (In3Ga) 1.99 2.58 3.28 3.10 3.43 3.29 0.70", "147 (Ga3) 1.91 1.97 4.83 4.56 5.00 4.84 0.44", "148 (InGaZn2) 1.91 2.34 -1.83 -1.73 -1.99 -1.86 0.21", "149 (In2Ga) 1.86 2.16 5.26 4.79 5.55 5.27 0.35", "150 (Ga2Zn) 1.86 2.02 3.51 3.28 3.68 3.53 0.52", "151 (In2Ga) 1.81 2.24 4.81 4.38 5.10 4.83 0.53", "152 (In2GaZn) 1.89 2.15 -2.63 -2.57 -2.71 -2.64 0.55", "153 (InGa2) 1.85 2.09 5.69 5.29 5.92 5.68 0.28", "154 (In2Zn2) 1.96 2.23 -1.98 -1.91 -1.95 -1.96 0.69", "155 (Ga3) 1.82 1.91 -2.58 -2.40 -2.70 -2.59 0.94", "156 (InGaZn2) 1.93 2.15 -1.62 -1.55 -1.66 -1.61 0.64", "157 (InGa2Zn) 1.93 2.43 2.95 2.81 3.01 2.95 0.78", "158 (In3) 2.06 2.18 5.28 4.82 5.59 5.27 0.59", "159 (In3Ga) 2.02 2.46 2.94 2.74 3.09 2.93 0.80", "160 (InGa2) 1.82 2.12 4.45 4.14 4.66 4.46 0.79", "161 (In2Zn) 1.97 2.09 4.29 3.92 4.55 4.30 0.31", "162 (InGa2Zn) 1.88 2.32 2.67 2.56 2.78 2.67 0.60", "163 (InGa3) 1.90 2.29 -1.49 -1.37 -1.58 -1.51 0.29", "164 (In2Ga) 1.86 2.19 4.72 4.49 4.88 4.71 0.37", "165 (In2Ga) 1.90 2.10 4.85 4.51 5.09 4.85 0.52", "166 (InGa2Zn) 1.87 2.17 2.64 2.55 2.68 2.63 0.82", "167 (InGaZn2) 1.96 2.14 3.17 3.00 3.30 3.16 0.58"], "mean_size_of_C_Q_MHz": {"all": {"r²SCAN": 3.7, "LAK": 3.47, "HSE06": 3.85, "semicore r²SCAN": 3.7}, "the 54 with 3 metals": {"r²SCAN": 4.65, "LAK": 4.33, "HSE06": 4.86, "semicore r²SCAN": 4.66}, "the 44 with 4 metals": {"r²SCAN": 2.53, "LAK": 2.42, "HSE06": 2.63, "semicore r²SCAN": 2.53}}}, "run_times": ["r²SCAN ground state, with core levels and field gradients, in VASP (168 atoms): 591 s on 16 vCPUs (Intel Xeon).", "LAK ground state, with core levels and field gradients, in VASP (168 atoms): 959 s on 16 vCPUs (AMD EPYC).", "HSE06 ground state, with core levels and field gradients, in VASP (168 atoms): 3,667 s on 16 vCPUs (AMD EPYC).", "semicore r²SCAN ground state, with core levels and field gradients, in VASP (168 atoms): 3,247 s on 16 vCPUs (AMD EPYC)."]}